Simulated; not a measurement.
{"formula": "Al2O3", "space_group": "C2/m", "property": "point defect", "of": {"defect": "Mg on Al's site", "site": ["Al", "4i", 0.342, 0, 0.1828]}, "method": {"name": "r²SCAN supercell at one k-point, searched from several starting structures in PBEsol, corrected for its size, and set against HSE06's band edges, with the energies of the states that are stable or nearly so from a larger supercell of 190 atoms", "program": "VASP 6.6.1, with our DFT code for the band edges and the permittivity, and pydefect 0.10.1 for the correction", "known_error": "Twenty-four acceptors' levels were 0.26 eV from measured ones on average, and mostly too deep, and localised holes were up to 0.8 eV too deep; formation energies were 0.5 eV off for Schottky and Frenkel pairs, nearly all in halides, and a like calculation of neutral oxygen vacancies was 0.8 eV off; those tests had no larger supercell, with which 21 acceptors' error fell from 0.22 to 0.16 eV."}, "notes": ["Only the nearest neighbours are listed, so longer bonds may be left out. An element's sites are numbered in the order in which the structure lists them. HSE06 often makes so wide a gap too narrow, by a few tenths of an eV or, in the widest, by over 2 eV, so levels may lie further from one edge or both than is given, and one just inside the true gap may be missed. The edges' error also passes into the formation energies of charged states, and of those with a shallow or localised carrier.", "The remaining notes are on the crystal's structure and ground state.", "A real form can lie above another if it is made at high pressure or temperature. DFT can also misrank two forms, as r²SCAN puts rutile above anatase, and hcp Co above bcc.", "The gap in r²SCAN is typically 20 to 30% too narrow, by our tests."], "caution": "Some of these results are doubtful; see the notes after them.", "values": {"host_band_gap_eV": 6.56, "stable_charges": [0, -1], "further_charges_may_be_stable": true, "transition_levels": [{"charges": "0/-1", "above_valence_band_eV": 1.45, "below_conduction_band_eV": 5.11, "kind": "hole localised at the defect"}], "formation_energy_with_fermi_level_at_valence_band_top_eV": {"0": 1.86, "-1": 3.32}, "formation_energy_with_fermi_level_in_mid_gap_eV": 0.04, "growth_for_these_energies": {"favours_the_defect": "most", "chemical_potentials_from_elements_at_0_K_eV": {"Mg": -5.24, "Al": -6.57}, "in_equilibrium_with": ["O₂ gas at 1000 K and 1 bar", "solid MgAl₂O₄ from the Materials Project"]}, "unpaired_electrons": {"0": 1, "-1": 0}, "capture_of_a_carrier": {"charge_before": 0, "captures": "electron", "zero_phonon_line_eV": 5.11, "relaxation_energy_eV": 1.31, "mean_phonon_energy_meV": 77, "huang_rhys_factor": 17.1, "classical_barrier_to_nonradiative_capture_eV": 2.76, "emission_peak_if_radiative_eV": 3.8, "emission_width_at_300_K_eV": 0.78}}, "measured": ["Measured on Al2O3 (phase not stated): defect level above the valence band 0.7 eV (for Mg, acceptor on Al site, hole release energy).", "Measured on Al2O3 (phase not stated): defect level above the valence band 0.7 eV (for Mg, acceptor, Al site, hole emission energy, thermal annealing kinetics).", "Measured on Al2O3 (sapphire, R-3c): defect level above the valence band 0.7 eV (single crystal, for Mg, 220 to 300 K, acceptor, thermal energy to free trapped hole, compensated crystals after UV excitation, thermal recombination kinetics)."], "structure": {"cell": {"a": 11.809, "b": 2.91, "c": 5.62, "beta": 104.05}, "sites": [["Al", "4i", 0.0904, 0, 0.2957], ["Al", "4i", 0.342, 0, 0.1828], ["O", "4i", 0.1606, 0, 0.6089], ["O", "4i", 0.1735, 0, 0.067], ["O", "4i", 0.4952, 0, 0.7573]], "relaxed_in": "r²SCAN", "starting_structure": "a measured one from the Crystallography Open Database"}, "ground_state": {"method": "r²SCAN", "program": "our DFT code", "energy_above_hull_meV_per_atom": 21, "magnetic_order": "none"}, "notes_on_the_results": {"notes": ["Charges from +1 to −1 were calculated, in a supercell of 100 atoms whose images lie 10.2 Å apart. There, at one mean-value k-point, away from Γ, VASP relaxed 36 defect structures with PBEsol, and then, with r²SCAN, the best at each charge that the defect held. A relaxation stops, often at its first step in the second functional, once it is predicted to gain under 4 meV more in the first or 8 meV in the second, and that gain is counted. One that runs out of steps may have up to 50 meV left. The size correction (after Kumagai and Oba) uses a static permittivity of 8.0 to 8.5 by axis. Each of two sites of Al had its own search through the charges. The numbers here are for the site Al2, on which the defect costs least in r²SCAN, to within 0.05 eV, at a charge of 0.", "Aligned by the mean electrostatic potential, HSE06's valence-band top lies 0.91 eV below r²SCAN's, and its conduction-band bottom 0.09 eV above r²SCAN's, whose gap is 5.56 eV with the supercell's settings. Unless it is said below, a deep level stays put while those edges move, so its depth changes by that edge's shift.", "With r²SCAN, VASP also relaxed the states that are stable or nearly so in a larger supercell, of 190 atoms whose images lie 12.9 Å apart, and corrected them likewise. That changed their energies by −0.01 eV at 0 with the hole trapped and −0.03 eV at −1. The results include those changes, while the structures, the relaxation that follows a capture and any other state's energy are the first cell's. Counting from the valence-band top, the first cell alone gave (0/−1) at 1.47 eV.", "At the level (0/−1) the hole is localised on a single O (one with 2 Al and 1 Mg neighbours). Its energy is taken from the orbital that it empties, in the distorted cell with that orbital filled, since r²SCAN would spread it out, and moves with the valence-band top from r²SCAN to HSE06. It isn't known whether the defect can turn positive, since no starting structure put a second hole into the first one's distortion.", "At a charge of −1, it has 6 O at 1.97 to 2.11 Å, where Al had 6 O at 1.87 to 2.00 Å. At a charge of 0 the defect has the localised hole. 81% of its orbital is on one O. The O's 2 bonds to Al, of 1.72 to 1.82 Å, lengthen by between 0.10 and 0.13 Å, and its bond to Mg, of 2.00 Å, lengthens by 0.10 Å.", "At a charge of 0 the defect can capture an electron from the conduction-band bottom, which frees 5.11 eV. The atoms then move, by 1.5 amu^½ Å in mass-weighted distance, and give 1.31 eV to phonons, so the emission peaks at 3.80 eV. Of that relaxation, 0.42 eV is the correction for the cell's size, mostly for the ions' polarisation beyond it. The motion and its forces are only those within the cell. By the forces that set off that motion, the phonons' mean energy is 77 meV, and so the Huang–Rhys factor is 17. That makes the band 0.74 eV wide at half its height in the cold, and 0.78 eV at 300 K. The two states' parabolas cross 2.8 eV up, which is the classical barrier to capture without light. Any error in HSE06's gap passes into these energies. Stiff modes rule the phonons' mean energy, so the Huang–Rhys factor is a lower bound. In our tests in GaN, this method's emission peaks were 0.15 to 0.9 eV too low.", "The levels on the other site are only for information, and are from r²SCAN's energies in the first supercell, counted from HSE06's valence-band top. On Al1 it costs 0.54 eV more in mid-gap, and has (0/−1) at 1.75 eV.", "By this method a hole also traps itself in the perfect crystal, by 0.68 eV, so no more than the rest of its depth binds it to the defect.", "With the Fermi level at the valence-band top, the formation energy is 3.29 eV at a charge of +1. By these runs that charge is never stable, and in a larger cell the defect may not keep it.", "O₂ is taken as no richer than at 1000 K and 1 bar, and all else is at 0 K. With the Fermi level less than 3.24 eV below the conduction-band bottom its energy is below zero, so it would form until it had pushed the Fermi level back.", "The remaining notes are on the crystal's structure and ground state.", "The crystal lies 21 meV per atom above another structure of this formula, a measured one (COD 2300448) in space group R-3c."]}, "run_times": {"this_property": ["Our DFT code, r²SCAN single point (10 atoms, 96 k-points): 4 s on 4 vCPUs (AMD EPYC 9R45).", "Our DFT code, HSE06 single point with band energies (10 atoms, 80 k-points, bands at 3 k-points): 26 s on 16 vCPUs (AMD EPYC).", "Our DFT code, r²SCAN single point with band energies (10 atoms, 200 k-points, bands at 4 k-points): 7 s on 4 vCPUs (AMD EPYC).", "Our DFT code, r²SCAN DFPT Γ-point phonons, permittivity and Born charges with their ground state (10 atoms, 96 k-points, further k-points of its own for the field's response): 26 s on 4 vCPUs (Intel Xeon 6975P-C).", "pydefect, finite-size charge corrections, 54 runs: 2 to 4 s each on 4 vCPUs, summing to 2.1 min.", "Its runs, timed or not, include those on the perfect crystal, and any on an element, but not those behind its hull of competing phases."]}}